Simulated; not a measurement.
{"series": "CH4* → CH3* + H* on RuAl(100)", "what_changes": "the layer that covers the face", "about": "These values are gathered from the members' own records, and the series may have further members that aren't given here. A pair of members is compared in the methods that have both. The methods disagree on it if two put it in opposite orders, each by more than any stated margin, and it's otherwise too close to tell if one is within that margin. Signs are counted likewise. A percentage is null where the mean size is within the margin. Agreement between methods doesn't show that they're right.", "quantities": [{"quantity": "the top above the free molecule, in eV", "methods_and_checks": ["Plane-wave PAW DFT. rev-vdW-DF2 made the structures and vibrations, from starts that learned potentials proposed, and r²SCAN+rVV10, optB88-vdW and RPBE are single points on those structures. optB88-vdW is close kin to rev-vdW-DF2, so their agreement shows little. RPBE has no dispersion, so it binds large fragments too weakly, to the slab and to each other. A star marks what is adsorbed. Energies are electronic, with no zero-point energy unless they say so. PET-MAD ran with D3 dispersion. A covered cell keeps its whole layer, and no barrier to getting through that is counted. Against 15 barriers of small molecules on Ru, Rh, Ir and NiAl, derived from measurements (three are those of functionals that match molecular beams, one of them RPBE), the mean absolute error was 0.41 eV (46% of the mean size) in rev-vdW-DF2, 0.50 (55%) in r²SCAN+rVV10, 0.35 (39%) in optB88-vdW and 0.16 (18%) in RPBE. On average rev-vdW-DF2 put the 7 from the gas 0.56 eV (77%) too low, the 5 splittings on the surface 0.29 eV (31%) too low and the 3 recombinations 0.28 eV (22%) too high. In rev-vdW-DF2, 29 differences between them of over 0.2 eV (0.87 on average) were 58% off, and 86% had the right sign. So rev-vdW-DF2 missed our pass mark (0.2 eV and 25%, with differences under 50% off and 85% right in sign). RPBE met it. Trends between faces are barely tested. No measured case had a halogen, a precursor or a large ligand, or was on Mo or a silicide. That check is of clean faces. Among spectators only two values were checked, water's binding among O on Ru and CO's barrier to burning among O on Rh (with 0.44 of a layer, against the measured 0.5), and the mean absolute error was 0.18 eV (20% of the mean size) in rev-vdW-DF2, 0.33 (37%) in r²SCAN+rVV10, 0.18 (21%) in optB88-vdW and 0.27 (30%) in RPBE. These are too few for a pass."], "members": [{"member": "none", "rev-vdW-DF2": 1.38, "r²SCAN+rVV10": 1.41, "optB88-vdW": 1.41, "RPBE": 1.78}, {"member": "CH3*, 6 in the cell, or 5.6 a nm²", "note": "Its own record lists doubts.", "rev-vdW-DF2": 1.33, "r²SCAN+rVV10": 1.31, "optB88-vdW": 1.36, "RPBE": 2.03}, {"member": "CH3*, 8 in the cell, or 7.4 a nm²", "note": "Its own record lists doubts. ", "rev-vdW-DF2": 1.67, "r²SCAN+rVV10": 1.61, "optB88-vdW": 1.72, "RPBE": 2.56}], "agreement": {"margin": 0.05, "all methods but RPBE": {"on_each_member's_sign": {"agree": 3, "disagree": 0}, "on_each_pair's_order": {"agree": 2, "disagree": 0, "too_close_to_tell": 1}}, "all methods": {"on_each_member's_sign": {"agree": 3, "disagree": 0}, "on_each_pair's_order": {"agree": 2, "disagree": 1}}, "r²SCAN+rVV10 against rev-vdW-DF2": {"on_each_member's_sign": {"agree": 3, "disagree": 0}, "on_each_pair's_order": {"agree": 2, "disagree": 0, "too_close_to_tell": 1}, "mean_difference": -0.0167, "mean_absolute_difference_as_percent_of_the_mean_size": 2.5, "mean_absolute_difference_in_changes_between_members_as_percent_of_their_mean_size": 26.5}, "optB88-vdW against rev-vdW-DF2": {"on_each_member's_sign": {"agree": 3, "disagree": 0}, "on_each_pair's_order": {"agree": 2, "disagree": 0, "too_close_to_tell": 1}, "mean_difference": 0.0367, "mean_absolute_difference_as_percent_of_the_mean_size": 2.5, "mean_absolute_difference_in_changes_between_members_as_percent_of_their_mean_size": 5.9}, "RPBE against rev-vdW-DF2": {"on_each_member's_sign": {"agree": 3, "disagree": 0}, "on_each_pair's_order": {"agree": 2, "disagree": 0, "too_close_to_tell": 1}, "mean_difference": 0.663, "mean_absolute_difference_as_percent_of_the_mean_size": 45.4, "mean_absolute_difference_in_changes_between_members_as_percent_of_their_mean_size": 144.1}}}]}